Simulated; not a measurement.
{"formula": "Y8Ge3PTe4", "space_group": "R-3m", "property": "plasma frequency and Fermi velocity", "method": {"name": "r²SCAN+rVV10", "program": "The DFT code and BoltzTraP2 26.3.1", "known_error": "In our tests on 28 metals, its plasma frequencies missed the measured ones by 13% in the median and were mostly too high, most of all in the magnets Fe and FeSn, at 1.7 and 2.6 times the measured."}, "notes": ["BoltzTraP2 interpolated the bands from 65 irreducible k-points. The sums over the Fermi surface are at 300 K, without spin–orbit coupling. The plasma frequency is Drude's, unscreened. All electrons are taken to have one mean free path λ, which isn't calculated. Correlations that make electrons heavier are left out."], "structure": {"cell": {"a": 8.41, "c": 21.139}, "sites": [["Y", "6c", 0, 0, 0.24], ["Y", "18h", 0.1665, 0.8335, 0.5723], ["Ge", "9d", 0.5, 0, 0.5], ["P", "3b", 0, 0, 0.5], ["Te", "3a", 0, 0, 0], ["Te", "9e", 0.5, 0, 0]], "relaxed_in": "r²SCAN+rVV10", "starting_structure": "a calculated one from the Alexandria database"}, "values": {"plasma_frequency_eV": 2.72, "rms_fermi_velocity_1e5_m_per_s": 6.71, "resistivity_times_mean_free_path_1e-16_ohm_m2": 45.0, "lowest_plasma_frequency_eV": 2.51, "highest_plasma_frequency_eV": 2.82, "resistivity_times_mean_free_path_along_best_axis_1e-16_ohm_m2": 42.4, "resistivity_times_mean_free_path_along_worst_axis_1e-16_ohm_m2": 51.3}, "ground_state": {"method": "r²SCAN+rVV10", "program": "dft", "energy_above_hull_meV_per_atom": 0, "magnetic_order": "none"}, "notes_on_the_results": {"notes": ["The plasma frequency is 2.82 eV in the ab plane and 2.51 along c, with a root mean square of 2.72. On their own k-mesh, these sums have 0.17 states per eV and atom at the Fermi level.", "The resistivity times λ is 42.4 × 10⁻¹⁶ Ω m² in the ab plane and 51.3 along c, with a harmonic mean of 45.0."]}, "run_times": {"this_property": ["r²SCAN+rVV10 single point with band energies, 3 runs (16 atoms, 5×5×5 k-mesh): from 11 s (bands at 32 k-points) to 34 s (bands at 320 k-points) on 16 vCPUs (AMD EPYC), summing to 64 s.", "BoltzTraP2, band interpolation and Boltzmann transport, 2 runs (16 atoms, 3 bands): 2 s (32 irreducible k-points) and 2 s (65 irreducible k-points) on 4 vCPUs (AMD EPYC).", "Together these used 17 vCPU-minutes."]}}